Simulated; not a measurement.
{"formula": "Cr3Nb6O11", "space_group": "P-3m1", "property": "magnetocrystalline anisotropy and orbital moments", "method": {"name": "r²SCAN with spin–orbit coupling, by second variation with a local stand-in for r²SCAN's exchange–correlation kernel in the spins' response", "program": "dft", "known_error": "On 20 ferromagnetic metals in our tests, given their measured structures and orders, it had the measured easy direction for 15 and the anisotropy constant within a factor of two for 10, but another order can reverse its sign."}, "notes": ["These values belong to the calculated collinear order, which may well not be the real one, and another order would have others.", "The finest k-mesh has 1,152 points, with 136 empty bands and a smearing of 0.1 eV.", "The remaining notes are on the crystal's structure and ground state.", "r²SCAN+U can choose the wrong magnetic order, or give one to a crystal that really has none."], "caution": "The crystal's structure or ground state is in some doubt; see the notes after the results.", "structure": {"cell": {"a": 6.118, "c": 7.433}, "sites": [["Cr", "1a", 0, 0, 0], ["Cr", "2d", "1/3", "2/3", 0.0659], ["Nb", "6i", 0.1536, 0.8464, 0.6497], ["O", "2d", "1/3", "2/3", 0.8037], ["O", "3f", 0.5, 0, 0.5], ["O", "6i", 0.1486, 0.8514, 0.1654]], "relaxed_in": "r²SCAN+U (U = 1 eV on Cr)", "starting_structure": "a guess, made by putting other elements into another crystal's structure, and relaxing or resizing it with learned potentials"}, "values": {"anisotropy_constant_MJ_per_m3": null}, "ground_state": {"method": "r²SCAN+U", "program": "dft", "energy_above_hull_meV_per_atom": 90, "magnetic_order": "ferrimagnetic", "kind_of_order_is_decided_in_this_method": false}, "notes_on_the_results": {"notes": ["None of the figures below is given as a value, since it is an oxide or a halide that comes out as a metal, which is often false and then spoils the anisotropy.", "Spin–orbit coupling is added to the collinear state by second variation. In r²SCAN the spin moments within atomic spheres are Cr1 −2.31, Cr2 3.00 μB. This calculation leaves out the U, so its moments and gap differ from the ground state's. The net spin moment gives μ₀M = 0.24 T.", "The spins come out lying in the plane at right angles to c. Along c they cost 0.257 meV per magnetic atom more, so K = −0.51 MJ/m³.", "Orbital moments within atomic spheres, in second variation, with the spins along c and then along a, and positive where parallel to the atom's spin: Cr1 −0.024 and −0.023; Cr2 −0.012 and −0.043 μB.", "In the calculated order, spins are opposed in all of the Cr1–Cr2 pairs at 3.57 Å and in none of the Cr2–Cr2 pairs at 3.67 Å. An element's sites are numbered as they come in the structure. The real crystal's pattern can be another.", "The remaining notes are on the crystal's structure and ground state.", "The lowest calculated mixture of competing phases rests on the fitted energy of Cr, with which that metal's compounds are usually off by 0.1 eV for each of its atoms, and seldom by over 0.3. Alloys and other metal-rich compounds of Cr are left out in r²SCAN+U, and one of them might lower the mixture.", "The magnetic order is undecided, since the lowest states are too close to rank with confidence.", "The crystal comes out as a metal with its U, which suits insulators: a U favours moments, and an order of charges or orbitals that would open a gap can be missed."]}, "run_times": {"this_property": ["r²SCAN single point with force-theorem magnetic anisotropy, 2 runs (20 atoms, 144 k-points, spin-polarised): 40 s and 94 s (1,152-point k-mesh for the non-self-consistent bands) on 16 vCPUs (AMD EPYC).", "pymatgen, Ewald sums of magnetic dipoles: 1 s on 4 vCPUs (AMD EPYC).", "Together these used 36 vCPU-minutes."]}}